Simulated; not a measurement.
{"formula": "CaCoGa5", "space_group": "P4/mmm", "property": "orbital make-up of the electronic states", "method": {"name": "r²SCAN, with Löwdin's projections of the states", "program": "our DFT code", "known_error": "In our tests on 61 crystals, our DFT code and VASP agreed within 0.05 eV on a centre and 1 point on a share nine times in ten, but another choice of orbitals often changes a share by 10 to 60% of itself, and typically moves a centre by 0.1 eV, or by 0.3 for an early metal's d and 0.7 for a metal's p."}, "notes": ["Our DFT code projects the states on free atoms' orbitals, made orthogonal by Löwdin's method, and our own script averages over energy, so counts and shares are approximate.", "A shell's centre is the mean energy of the middle 80% of its filled states, over all its element's atoms, and its marks are the means around their 10% and 90% points. Its count includes its share of the bonds, so a formally empty shell has one too.", "Energies are from the Fermi level, and states are counted down to −12 eV, or −17 for Ga 4s and Ga 4p. A shell may have gaps between its marks, so its centre is a mean and needn't be a level. Weight in a distant band can pull a mark far out, and the centre too.", "Densities of states are of both spins, and are converged to about 5%, except beside narrow peaks and in dips. Those at the Fermi level are averaged over about 0.1 eV, so beside a steep edge they take in its tail.", "The rest of the states lies in shells that aren't named, such as most elements' outer s, or in no orbital, as between the atoms. Most metals' empty p shells aren't projected on, so their neighbours' counts and shares take in part of that weight.", "The empty d shell of Ca is projected on for the shares, and not for the counts.", "The d shell of Ca is wide enough to take in part of the neighbours' states, so its weight at the Fermi level can be too high.", "The remaining notes are on the crystal's structure and ground state.", "r²SCAN puts the magnetic metals Cr, Fe and Co too low in energy beside many of their compounds, so one that has been made can seem unstable, most of all where that element is among its competing phases."], "structure": {"cell": {"a": 4.2, "c": 6.779}, "sites": [["Ca", "1a", 0, 0, 0], ["Co", "1b", 0, 0, 0.5], ["Ga", "1c", 0.5, 0.5, 0], ["Ga", "4i", 0, 0.5, 0.3113]], "relaxed_in": "r²SCAN", "starting_structure": "a calculated one from the Alexandria database"}, "values": {"filled_shells": {"Co 3d": {"electrons_per_atom": 8.0, "centre_eV": -1.64, "lower_mark_eV": -3.2, "upper_mark_eV": -0.6}, "Ga 4s": {"electrons_per_atom": 1.2, "centre_eV": -6.16, "lower_mark_eV": -9.4, "upper_mark_eV": -2.4}, "Ga 4p": {"electrons_per_atom": 2.1, "centre_eV": -3.31, "lower_mark_eV": -8.0, "upper_mark_eV": -0.7}}, "states_at_the_fermi_level_per_eV_per_atom": 0.36, "mean_states_per_eV_per_atom_in_ranges_from_the_fermi_level": {"−1.5 to 0 eV": 0.67, "−0.3 to 0 eV": 0.39, "0 to 0.3 eV": 0.29, "0 to 1.5 eV": 0.36}, "shares_at_the_fermi_level_percent": {"Ga 4p": 46, "Co 3d": 29, "Ca 3d": 13, "Ga 4s": 9, "the rest": 3}, "states_at_the_fermi_level_per_eV_per_atom_of_its_element": {"Ca 3d": 0.32, "Co 3d": 0.72, "Ga 4s": 0.047, "Ga 4p": 0.23}}, "ground_state": {"method": "r²SCAN", "program": "our DFT code", "energy_above_hull_meV_per_atom": 71, "magnetic_order": "none"}, "notes_on_the_results": {"notes": ["Within 1.5 eV of the Fermi level the density of states, per eV and atom and averaged over about 0.1 eV, is highest (1.03) at −1.25 eV. It stays above half of that from −2.73 to −0.43 eV, which reaches beyond those 1.5 eV. Within 1.5 eV of the Fermi level it is lowest (0.28) at +0.25 eV."]}, "run_times": {"this_property": ["Our DFT code, r²SCAN single point with density of states, 2 runs (7 atoms, 486 k-points, 2,560-point k-mesh for the density of states): 39 to 40 s each on 4 vCPUs (AMD EPYC).", "Of these, the runs added for the analysis of the shells (methods run: r²SCAN) used 2.6 vCPU-minutes.", "Of these, the runs added for the analysis of the Fermi level (methods run: r²SCAN) used 2.7 vCPU-minutes.", "A calculation may also rest on runs that weren't added for it."]}}